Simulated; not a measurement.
{"formula": "BiCdS2Br", "space_group": "C2/m", "property": "lattice thermal conductivity", "of": {"temperature_K": 300}, "method": {"name": "the phonons' Boltzmann equation with three-phonon, four-phonon and isotope scattering, and wave-like tunnelling between branches, on forces from r²SCAN", "program": "The DFT code, phono3py 4.13 and FourPhonon 1.3, with our own scripts for the force constants", "known_error": "In our test of r²SCAN near 300 K on 7 crystals with such strongly damped phonons, it was typically a factor of 1.4 from the measured value, and mostly too low."}, "notes": ["The conductivity is a mean over directions, for the perfect lattice as it is at 0 K, whether or not that survives to this temperature.", "The force constants were fitted to the forces in 142 randomly displaced supercells, with Born charges found by perturbation theory with r²SCAN.", "The strongest bonds set the cubic forces' share, which says little of a loosely held atom.", "The carriers' medians are weighted by the heat that each mode carries, and that of the free path needn't be the product of the other two. These medians follow whichever modes still carry the heat, so more scattering can raise them.", "The carriers' speed along a direction is only its part that way, and the figures that name no direction are of the mean.", "Branches are counted from the lowest at each wavevector.", "The phonons' mesh has 1,050 wavevectors, and a listed mode's share of the heat is that of all its equivalent wavevectors together. The modes nearest Γ also stand for the longer waves that the mesh misses, so their shares, and those of the lowest frequencies, depend on the mesh.", "Tunnelling between branches is in the conductivity, and is left out of the shares of the heat and of the medians.", "An element's sites are numbered in the order in which the structure lists them.", "Wavevectors q are in the reciprocal axes of the conventional cell.", "The vibrations are calculated without spin–orbit coupling, which can shift them with such heavy atoms.", "The remaining notes are on the crystal's structure and ground state.", "Without spin–orbit coupling, the gap in r²SCAN of a compound of Pb, Bi or Po can be far wider than the real one, as it is in PbTe and Bi₂Te₃.", "With spin–orbit coupling a gap in r²SCAN is usually too narrow, so it needn't be nearer the real one than the gap without."], "caution": "Some of these results are doubtful; see the notes after them.", "structure": {"cell": {"a": 13.073, "b": 4.03, "c": 9.656, "beta": 91.58}, "sites": [["Bi", "4i", 0.283, 0, 0.1941], ["Cd", "2a", 0, 0, 0], ["Cd", "2c", 0, 0, 0.5], ["S", "4i", 0.0812, 0, 0.7564], ["S", "4i", 0.3563, 0, 0.9464], ["Br", "4i", 0.3625, 0, 0.57]], "relaxed_in": "r²SCAN", "starting_structure": "a measured one from the Crystallography Open Database"}, "values": {"conductivity_W_per_m_K": 0.97, "conductivity_by_axis_W_per_m_K": {"a": 0.77, "b": 1.5, "c": 0.66}, "principal_conductivities_W_per_m_K": [0.6, 0.83, 1.5], "isotopically_pure_conductivity_W_per_m_K": 0.97, "conductivity_in_100_nm_grains_W_per_m_K": 0.82, "conductivity_by_axis_within_one_100_nm_grain_W_per_m_K": {"a": 0.63, "b": 1.3, "c": 0.53}, "frequency_below_which_heat_is_carried_in_100_nm_grains_cm-1": {"50%": 39, "90%": 149}, "percent_of_heat_by_the_lowest_three_branches_in_100_nm_grains": 53, "lattice_thermal_diffusivity_mm2_per_s": 0.62, "isochoric_heat_capacity_MJ_per_m3_K": 1.55, "heat_carriers": {"median_free_path_nm": 8.3, "median_speed_km_per_s": 1.5, "median_lifetime_ps": 6.4, "percent_of_heat_capacity_that_carries_half_the_heat": 1.5}, "heat_carriers_along_the_best_direction": {"median_speed_km_per_s": 1.3, "median_lifetime_ps": 4.4, "percent_of_heat_capacity_that_carries_half_the_heat": 1.8}, "heat_carriers_along_the_worst_direction": {"median_speed_km_per_s": 1.0, "median_lifetime_ps": 10, "percent_of_heat_capacity_that_carries_half_the_heat": 0.36}, "frequency_below_which_heat_is_carried_cm-1": {"50%": 33, "90%": 125}, "percent_of_heat_by_frequency_cm-1": {"0 to 20": 24, "20 to 40": 36, "40 to 60": 14, "60 to 80": 9, "80 to 100": 4, "100 to 120": 3, "120 to 140": 2, "140 to 160": 2, "160 to 180": 1, "180 to 200": 2, "over 200": 4}, "percent_of_heat_by_branch": {"1": 21, "2": 20, "3": 20, "4": 5, "5": 3, "6": 4, "7 to 30": 28}, "modes_that_carry_the_most_heat": [{"branch": 3, "at": "q = (0, 1/15, 0)", "equivalent_wavevectors": 2, "frequency_cm-1": 20, "speed_km_per_s": 3.6, "lifetime_ps": 31, "percent_of_heat": 3.4}, {"branch": 1, "at": "q = (0, 0, 1/7)", "equivalent_wavevectors": 2, "frequency_cm-1": 8, "speed_km_per_s": 1.7, "lifetime_ps": 130, "percent_of_heat": 2.5}, {"branch": 3, "at": "q = (0, 1/15, 1/7)", "equivalent_wavevectors": 4, "frequency_cm-1": 24, "speed_km_per_s": 3.2, "lifetime_ps": 18, "percent_of_heat": 2.3}, {"branch": 3, "at": "q = (1/5, 0, 0)", "equivalent_wavevectors": 2, "frequency_cm-1": 16, "speed_km_per_s": 3.0, "lifetime_ps": 33, "percent_of_heat": 2.2}, {"branch": 1, "at": "q = (1/5, 0, 0)", "equivalent_wavevectors": 2, "frequency_cm-1": 10, "speed_km_per_s": 1.9, "lifetime_ps": 67, "percent_of_heat": 1.8}, {"branch": 2, "at": "q = (0, 0, 1/7)", "equivalent_wavevectors": 2, "frequency_cm-1": 9, "speed_km_per_s": 1.9, "lifetime_ps": 66, "percent_of_heat": 1.7}, {"branch": 1, "at": "q = (1/5, 1/15, 0)", "equivalent_wavevectors": 4, "frequency_cm-1": 13, "speed_km_per_s": 1.8, "lifetime_ps": 39, "percent_of_heat": 1.7}, {"branch": 2, "at": "q = (1/5, 1/15, 0)", "equivalent_wavevectors": 4, "frequency_cm-1": 14, "speed_km_per_s": 1.8, "lifetime_ps": 38, "percent_of_heat": 1.6}], "heat_capacity_weighted_anharmonic_linewidth_percent_of_frequency": 5.8, "cubic_forces_at_classical_thermal_displacements_percent_of_harmonic": 20, "four_phonon_percent_of_heat_carrying_phonons_scattering": 13, "tunnelling_percent_of_conductivity": 20}, "ground_state": {"method": "r²SCAN", "program": "dft", "energy_above_hull_meV_per_atom": 0, "magnetic_order": "none"}, "notes_on_the_results": {"notes": ["The direction of the lowest principal value lies 29° from c.", "The conductivity would be 13% higher without four-phonon scattering, and 1% lower in the relaxation-time approximation.", "Our own correction for the longest sound waves, which phono3py's mesh samples poorly, gives 9% of the conductivity.", "The grains' walls are taken to scatter every phonon. The conductivity in grains includes 0.20 W/(m K) of tunnelling, which was calculated again with the walls' scattering added to the modes' widths. The values by axis within one grain include tunnelling.", "Tunnelling isn't calculated again for the mean values without four-phonon scattering and with one isotope of each element, but is held at 0.20 W/(m K).", "By the fitted force constants, the lowest optical mode at Γ is 33 cm⁻¹, moving the atoms mostly along b, with 96% of its kinetic energy on Bi; and the lowest mode of the waves that double the cell, at q = (0, 0, 1/2), is 20 cm⁻¹, moving the atoms mostly along b, with 72% of its kinetic energy on Bi, 17% on Cd (17% on Cd1) and 12% on S. Under 40 cm⁻¹ the fit can be off by tens of cm⁻¹, and can hide a weak instability. A mode can be low because its atoms are heavy, so these shares needn't show which atom is held most loosely.", "At 300 K its phonons are strongly damped. Heat then also shifts their frequencies, which is left out, and can change the value by a third or more.", "A separate calculation of its harmonic spectrum, by frozen waves, found no imaginary mode at its own wavevectors."]}, "run_times": {"this_property": ["Drawing of randomly displaced supercells: 1 s on 4 vCPUs (AMD EPYC).", "r²SCAN single point, 140 runs: from 8 s (40 atoms, 2 k-points) to 29 s (50 atoms, 4 k-points) on 4 vCPUs (AMD EPYC), summing to 43 min.", "r²SCAN single point, 6 runs (50 atoms): from 8 s (6 k-points) to 13 s (2×2×2 k-mesh) on 16 vCPUs (AMD EPYC), summing to 63 s.", "r²SCAN DFPT permittivity and Born charges with their ground state (10 atoms, 60 k-points, further k-points of its own for the field's response): 37 s on 16 vCPUs (AMD EPYC).", "phono3py and FourPhonon, phonon Boltzmann transport with three-phonon scattering and randomly sampled four-phonon processes, after a fit of force constants to given forces (10 atoms, 1,050 three-phonon q-points): 7.6 min on 16 vCPUs (AMD EPYC).", "Together these used 5.3 vCPU-hours."]}}